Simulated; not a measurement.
{"material": "amorphous Si₁O₁.₇₁N₀.₁₉ on GaAs", "family": "amorphous insulators on silicon, germanium and other cubic channels", "design": {"channel": "GaAs", "host": "Si", "guest": "Si", "share": 0.1, "nitrogen": 0.1}, "what": "one periodic stack of amorphous Si₁O₁.₇₁N₀.₁₉ and GaAs(001), with two interfaces", "formula": "Ga48As40N10O99Si51", "method": "A stack is periodic, with two abrupt interfaces on GaAs(001), and has no native oxide, interlayer, hydrogen or fixed charge. Both of the channel's faces end in Ga. The insulator has just enough extra anions to take the electrons of the faces' cut bonds. The insulator was melted and quenched between the faces by the learned potential PET-MAD, with every mass set to 25 u, under restraints that keep the channel whole, its back bonds free of anions, the anions apart and the film unpolarised. Then r²SCAN relaxed it for up to about eight steps at one k-point, with the channel's inner planes held, and lined up the two sides by the potentials at their atoms. The insulator's edges are medians over 6 cells of the glass alone, which PET-MAD quenched and r²SCAN relaxed. They are from PBE0 with 1/ε∞ of exact exchange, in one snapshot of PET-MAD's zero-point and 300 K vibrations. The channel's edges are HSE06's at r²SCAN's lattice, with the valence edge raised as spin–orbit coupling raises r²SCAN's. The code is our DFT code, but for the channel's lattice and spin–orbit shift and the glass's ε∞, which are VASP's.", "check_against_measurements": {"summary": "This method failed its check, against internal photoemission from one group on 12 channels and photoemission from seven groups on silicon. Between channels, a change in the insulator's conduction edge over the channel's valence edge was 0.68 eV off (root mean square), where 0.5 was allowed and predicting no change gives 0.70. A change of insulator was 0.69 eV off for electrons, against 0.64, and 0.87 for holes, against 0.92. Without silica, both were about twice as far off as predicting no change. Against internal photoemission, the conduction edges of insulators other than silica lay 0.5 eV too low on silicon, on average, and 0.5 eV too high on germanium. Barriers for holes were 0.7 eV too high on average, and Al₂O₃'s and HfO₂'s on silicon 0.9 to 2.3 eV too high. Nine of the alloy channels weren't compared, SiGe among them. The channel's gap, which the barrier for electrons subtracts, is unchecked, as are the density, the permittivity and the bonds.", "properties": {}}, "caveats": ["The potential feels no long-range field, and it sets where the ions near the interface end up, and so the interface's dipole. Melting eight pairs again in r²SCAN moved their mean barriers by up to 0.7 eV, and the standard errors leave that out.", "A stack has a gap if r²SCAN gives it over 0.3 eV at its one k-point. The others are averaged in, and the mean is unsound if they are the majority.", "By our own rule, a cell is partly crystallised if its cations' strongest Bragg peak is over half a perfect crystal's. Glassy ones have 0.15 to 0.4 of it, and some lie between.", "The hybrid's gaps of these glasses can miss those of real films by about 2 eV either way. Silica's is 9.9 eV against a measured 8.9 (Afanas'ev and Stesmans, 2000)."], "this_stack": {"electron_barrier_ev": 3.01, "hole_barrier_ev": 4.305, "r2scan_gap_at_one_k_point_ev": 1.578}, "mean_of_all_stacks": {"electron_barrier_ev": 3.853, "hole_barrier_ev": 3.462, "percent_with_a_gap": 70.0}, "partly_crystallised": false, "strongest_bragg_peak_of_the_cations": 0.171, "mean_atom_of_the_channel_faces": {"bonds_to_insulator_anions": 1.875, "bonds_to_insulator_cations": 0.0, "bonds_along_the_face": 0.0, "share_with_under_four_bonds": 0.188}, "largest_force_left_ev_angstrom": 0.049, "quench_ps": 13.8, "structure_from_learned_potential": {"lattice_angstrom": [[11.336, 0.0, 0.0], [0.0, 11.336, 0.0], [0.0, 0.0, 33.471]], "sites_fractional": [["Ga", 0.9573, 0.9702, 0.423], ["Ga", 0.2829, 0.2828, 0.4199], ["Ga", 0.9667, 0.4918, 0.4352], ["Ga", 0.2473, 0.7712, 0.4195], ["Ga", 0.4858, 0.9591, 0.4297], ["Ga", 0.771, 0.2686, 0.4265], ["Ga", 0.5471, 0.5279, 0.4117], ["Ga", 0.7533, 0.7535, 0.4091], ["As", 0.1165, 0.3813, 0.3885], ["As", 0.3787, 0.1165, 0.3872], ["As", 0.1153, 0.8833, 0.3792], ["As", 0.369, 0.6221, 0.3826], ["As", 0.6333, 0.3648, 0.3767], ["As", 0.878, 0.131, 0.3831], ["As", 0.6128, 0.882, 0.3769], ["As", 0.889, 0.6167, 0.3792], ["Ga", 0.0042, 0.251, 0.3405], ["Ga", 0.251, 0.0035, 0.3391], ["Ga", 0.0029, 0.7478, 0.3376], ["Ga", 0.2444, 0.4987, 0.3402], ["Ga", 0.4987, 0.245, 0.3387], ["Ga", 0.7489, 0.0087, 0.3398], ["Ga", 0.4941, 0.7472, 0.3382], ["Ga", 0.7548, 0.4995, 0.3378], ["As", 0.125, 0.125, 0.2964], ["As", 0.375, 0.375, 0.2964], ["As", 0.125, 0.625, 0.2964], ["As", 0.375, 0.875, 0.2964], ["As", 0.625, 0.125, 0.2964], ["As", 0.875, 0.375, 0.2964], ["As", 0.625, 0.625, 0.2964], ["As", 0.875, 0.875, 0.2964], ["Ga", 0.0, 0.0, 0.254], ["Ga", 0.25, 0.25, 0.254], ["Ga", 0.0, 0.5, 0.254], ["Ga", 0.25, 0.75, 0.254], ["Ga", 0.5, 0.0, 0.254], ["Ga", 0.75, 0.25, 0.254], ["Ga", 0.5, 0.5, 0.254], ["Ga", 0.75, 0.75, 0.254], ["As", 0.125, 0.375, 0.2117], ["As", 0.375, 0.125, 0.2117], ["As", 0.125, 0.875, 0.2117], ["As", 0.375, 0.625, 0.2117], ["As", 0.625, 0.375, 0.2117], ["As", 0.875, 0.125, 0.2117], ["As", 0.625, 0.875, 0.2117], ["As", 0.875, 0.625, 0.2117], ["Ga", 0.0, 0.25, 0.1693], ["Ga", 0.25, 0.0, 0.1693], ["Ga", 0.0, 0.75, 0.1693], ["Ga", 0.25, 0.5, 0.1693], ["Ga", 0.5, 0.25, 0.1693], ["Ga", 0.75, 0.0, 0.1693], ["Ga", 0.5, 0.75, 0.1693], ["Ga", 0.75, 0.5, 0.1693], ["As", 0.125, 0.125, 0.127], ["As", 0.375, 0.375, 0.127], ["As", 0.125, 0.625, 0.127], ["As", 0.375, 0.875, 0.127], ["As", 0.625, 0.125, 0.127], ["As", 0.875, 0.375, 0.127], ["As", 0.625, 0.625, 0.127], ["As", 0.875, 0.875, 0.127], ["Ga", 0.9964, 0.007, 0.0853], ["Ga", 0.2561, 0.244, 0.0827], ["Ga", 0.9999, 0.5041, 0.0879], ["Ga", 0.2512, 0.7521, 0.0858], ["Ga", 0.4927, 0.0029, 0.0803], ["Ga", 0.7495, 0.2451, 0.0855], ["Ga", 0.4925, 0.498, 0.0805], ["Ga", 0.7431, 0.7554, 0.0868], ["As", 0.1233, 0.3898, 0.0438], ["As", 0.3765, 0.1344, 0.0336], ["As", 0.1175, 0.873, 0.0465], ["As", 0.369, 0.6408, 0.0366], ["As", 0.607, 0.3403, 0.0426], ["As", 0.875, 0.1325, 0.0399], ["As", 0.6238, 0.8666, 0.0403], ["As", 0.8787, 0.6375, 0.0499], ["Ga", 0.9727, 0.2983, 0.0038], ["Ga", 0.2208, 0.0102, 0.0043], ["Ga", 0.9844, 0.7654, 0.0021], ["Ga", 0.1852, 0.5685, 0.0075], ["Ga", 0.5985, 0.2287, 0.9741], ["Ga", 0.7652, 0.9811, 0.0008], ["Ga", 0.4864, 0.7684, 0.9892], ["Ga", 0.7482, 0.49, 0.0264], ["Si", 0.2824, 0.1162, 0.6409], ["O", 0.5741, 0.5145, 0.8574], ["O", 0.8857, 0.7158, 0.5692], ["Si", 0.5519, 0.5277, 0.7127], ["Si", 0.386, 0.489, 0.7571], ["Si", 0.0504, 0.3452, 0.8338], ["O", 0.8048, 0.1484, 0.68], ["Si", 0.1279, 0.5601, 0.8742], ["O", 0.8475, 0.8608, 0.4329], ["O", 0.5991, 0.6032, 0.5543], ["O", 0.2091, 0.4007, 0.6671], ["Si", 0.7479, 0.6663, 0.6721], ["O", 0.0197, 0.6428, 0.8872], ["Si", 0.7254, 0.0402, 0.5776], ["O", 0.5473, 0.0019, 0.4764], ["O", 0.0167, 0.0122, 0.711], ["O", 0.662, 0.7313, 0.8676], ["O", 0.662, 0.0873, 0.5375], ["Si", 0.0793, 0.393, 0.6893], ["O", 0.7845, 0.1497, 0.6008], ["O", 0.3314, 0.8024, 0.5354], ["N", 0.1223, 0.6733, 0.5494], ["O", 0.033, 0.2546, 0.682], ["Si", 0.5558, 0.9807, 0.9392], ["Si", 0.0065, 0.6729, 0.6734], ["O", 0.5562, 0.9203, 0.6786], ["O", 0.0947, 0.4794, 0.8356], ["Si", 0.9908, 0.9825, 0.8568], ["N", 0.9031, 0.9007, 0.9755], ["O", 0.3639, 0.84, 0.4538], ["O", 0.7516, 0.8144, 0.7621], ["Si", 0.557, 0.3729, 0.6365], ["O", 0.8756, 0.964, 0.822], ["Si", 0.6019, 0.3177, 0.7657], ["O", 0.5186, 0.783, 0.7406], ["O", 0.6922, 0.2853, 0.7292], ["N", 0.4244, 0.9795, 0.7512], ["O", 0.7898, 0.1597, 0.8388], ["Si", 0.6148, 0.1179, 0.4928], ["N", 0.665, 0.6303, 0.7141], ["O", 0.2985, 0.8095, 0.8021], ["O", 0.3362, 0.5767, 0.7911], ["Si", 0.2071, 0.8017, 0.5603], ["Si", 0.5432, 0.0659, 0.7653], ["N", 0.8298, 0.4086, 0.4526], ["O", 0.6334, 0.6537, 0.4224], ["O", 0.9268, 0.8452, 0.5083], ["O", 0.1247, 0.0085, 0.9581], ["O", 0.2482, 0.2272, 0.611], ["Si", 0.6365, 0.6845, 0.5167], ["Si", 0.1398, 0.6463, 0.4977], ["O", 0.1308, 0.9097, 0.5401], ["O", 0.7308, 0.6074, 0.4904], ["O", 0.6603, 0.8951, 0.9228], ["Si", 0.043, 0.3614, 0.9187], ["Si", 0.4597, 0.8827, 0.7121], ["O", 0.1459, 0.2739, 0.8054], ["O", 0.3466, 0.8481, 0.6827], ["Si", 0.4403, 0.1957, 0.9031], ["O", 0.0557, 0.2783, 0.9571], ["O", 0.0379, 0.6992, 0.6267], ["O", 0.3092, 0.3682, 0.7572], ["O", 0.3523, 0.2051, 0.6722], ["O", 0.1663, 0.0683, 0.6628], ["O", 0.9179, 0.3397, 0.8165], ["Si", 0.8727, 0.8021, 0.7881], ["Si", 0.301, 0.9358, 0.7787], ["O", 0.4535, 0.2369, 0.9499], ["Si", 0.7242, 0.4657, 0.482], ["O", 0.5197, 0.3009, 0.8807], ["O", 0.091, 0.6625, 0.9791], ["O", 0.8215, 0.1108, 0.7614], ["O", 0.417, 0.3848, 0.6281], ["O", 0.051, 0.0004, 0.4677], ["O", 0.3617, 0.3626, 0.459], ["O", 0.6182, 0.6517, 0.7951], ["Si", 0.5939, 0.461, 0.5525], ["O", 0.5097, 0.6645, 0.9467], ["O", 0.0463, 0.8528, 0.8562], ["Si", 0.8374, 0.8279, 0.5446], ["Si", 0.7278, 0.7799, 0.9066], ["Si", 0.7664, 0.2251, 0.6407], ["O", 0.8484, 0.3419, 0.636], ["Si", 0.8947, 0.4759, 0.6349], ["O", 0.516, 0.2042, 0.7757], ["O", 0.2347, 0.6429, 0.8586], ["N", 0.8875, 0.6991, 0.8204], ["O", 0.5146, 0.2225, 0.4949], ["Si", 0.0563, 0.893, 0.4983], ["O", 0.6174, 0.4137, 0.596], ["O", 0.6315, 0.0596, 0.9733], ["O", 0.4515, 0.9066, 0.9612], ["O", 0.9537, 0.0211, 0.9027], ["O", 0.2837, 0.6383, 0.4854], ["O", 0.8329, 0.9499, 0.5689], ["O", 0.6385, 0.0181, 0.8002], ["O", 0.8461, 0.4085, 0.9889], ["Si", 0.3256, 0.6836, 0.8237], ["Si", 0.2311, 0.1145, 0.8471], ["O", 0.0583, 0.5491, 0.4774], ["O", 0.9592, 0.5103, 0.592], ["O", 0.9793, 0.8463, 0.7615], ["O", 0.0946, 0.3985, 0.7378], ["O", 0.6397, 0.5846, 0.0023], ["O", 0.7442, 0.3597, 0.8732], ["O", 0.8608, 0.809, 0.8933], ["O", 0.5135, 0.7143, 0.4941], ["Si", 0.6418, 0.7232, 0.7544], ["O", 0.0535, 0.285, 0.8774], ["Si", 0.5787, 0.6486, 0.8416], ["O", 0.6247, 0.2507, 0.6461], ["O", 0.7425, 0.2478, 0.9475], ["O", 0.7805, 0.559, 0.6421], ["Si", 0.7409, 0.1519, 0.7229], ["O", 0.5125, 0.0671, 0.9037], ["O", 0.2402, 0.8143, 0.6072], ["O", 0.6262, 0.0686, 0.7257], ["O", 0.6897, 0.341, 0.8021], ["O", 0.1731, 0.1781, 0.7359], ["N", 0.9969, 0.5111, 0.6729], ["N", 0.3078, 0.1745, 0.8813], ["O", 0.4701, 0.4217, 0.5308], ["O", 0.4093, 0.566, 0.7153], ["O", 0.7401, 0.6796, 0.9404], ["O", 0.9098, 0.4154, 0.9185], ["Si", 0.3494, 0.8655, 0.6336], ["Si", 0.1831, 0.3036, 0.759], ["Si", 0.6133, 0.4074, 0.8861], ["Si", 0.3041, 0.3177, 0.645], ["O", 0.2893, 0.0437, 0.8105], ["Si", 0.7753, 0.0615, 0.8047], ["O", 0.4491, 0.7033, 0.8456], ["O", 0.7024, 0.407, 0.5258], ["O", 0.1211, 0.7773, 0.4747], ["Si", 0.0918, 0.13, 0.6986], ["Si", 0.5925, 0.8664, 0.6356], ["O", 0.7033, 0.8027, 0.5298], ["O", 0.0873, 0.7677, 0.6986], ["Si", 0.0036, 0.6456, 0.5829], ["Si", 0.7896, 0.3818, 0.9429], ["O", 0.6889, 0.7649, 0.6432], ["O", 0.5825, 0.4611, 0.6722], ["Si", 0.9502, 0.7418, 0.8623], ["O", 0.1948, 0.9219, 0.7469], ["O", 0.6346, 0.9707, 0.6065], ["O", 0.8752, 0.7155, 0.6871], ["Si", 0.4764, 0.3563, 0.4875], ["N", 0.6581, 0.4593, 0.9326], ["O", 0.5815, 0.4391, 0.4637], ["O", 0.1407, 0.4686, 0.9123], ["O", 0.0927, 0.0747, 0.8446], ["Si", 0.3772, 0.7493, 0.4935], ["Si", 0.7892, 0.3014, 0.8326], ["O", 0.7167, 0.1655, 0.4639], ["Si", 0.6309, 0.5939, 0.9547], ["O", 0.4717, 0.8089, 0.6174], ["Si", 0.9931, 0.9756, 0.9462], ["Si", 0.0702, 0.8855, 0.7275], ["N", 0.5305, 0.4421, 0.7548], ["O", 0.354, 0.0067, 0.6234]]}, "structure_after_r2scan": {"lattice_angstrom": [[11.336, 0.0, 0.0], [0.0, 11.336, 0.0], [0.0, 0.0, 33.471]], "sites_fractional": [["Ga", 0.9621, 0.9673, 0.4229], ["Ga", 0.29, 0.2805, 0.4201], ["Ga", 0.9779, 0.4864, 0.4331], ["Ga", 0.2512, 0.7724, 0.4192], ["Ga", 0.4926, 0.9562, 0.4291], ["Ga", 0.7772, 0.2637, 0.4247], ["Ga", 0.549, 0.5268, 0.4106], ["Ga", 0.756, 0.7525, 0.4102], ["As", 0.1233, 0.377, 0.3877], ["As", 0.3822, 0.1139, 0.3873], ["As", 0.1185, 0.8825, 0.3788], ["As", 0.369, 0.6217, 0.383], ["As", 0.6353, 0.3625, 0.3764], ["As", 0.883, 0.1277, 0.3822], ["As", 0.6174, 0.8806, 0.3764], ["As", 0.8919, 0.6159, 0.38], ["Ga", 0.0057, 0.2508, 0.3398], ["Ga", 0.2521, 0.0044, 0.339], ["Ga", 0.0029, 0.7473, 0.3377], ["Ga", 0.2455, 0.4988, 0.3399], ["Ga", 0.4986, 0.2447, 0.3386], ["Ga", 0.751, 0.0087, 0.3393], ["Ga", 0.4949, 0.7478, 0.3383], ["Ga", 0.7562, 0.5008, 0.338], ["As", 0.125, 0.125, 0.2964], ["As", 0.375, 0.375, 0.2964], ["As", 0.125, 0.625, 0.2964], ["As", 0.375, 0.875, 0.2964], ["As", 0.625, 0.125, 0.2964], ["As", 0.875, 0.375, 0.2964], ["As", 0.625, 0.625, 0.2964], ["As", 0.875, 0.875, 0.2964], ["Ga", 0.0, 0.0, 0.254], ["Ga", 0.25, 0.25, 0.254], ["Ga", 0.0, 0.5, 0.254], ["Ga", 0.25, 0.75, 0.254], ["Ga", 0.5, 0.0, 0.254], ["Ga", 0.75, 0.25, 0.254], ["Ga", 0.5, 0.5, 0.254], ["Ga", 0.75, 0.75, 0.254], ["As", 0.125, 0.375, 0.2117], ["As", 0.375, 0.125, 0.2117], ["As", 0.125, 0.875, 0.2117], ["As", 0.375, 0.625, 0.2117], ["As", 0.625, 0.375, 0.2117], ["As", 0.875, 0.125, 0.2117], ["As", 0.625, 0.875, 0.2117], ["As", 0.875, 0.625, 0.2117], ["Ga", 0.0, 0.25, 0.1693], ["Ga", 0.25, 0.0, 0.1693], ["Ga", 0.0, 0.75, 0.1693], ["Ga", 0.25, 0.5, 0.1693], ["Ga", 0.5, 0.25, 0.1693], ["Ga", 0.75, 0.0, 0.1693], ["Ga", 0.5, 0.75, 0.1693], ["Ga", 0.75, 0.5, 0.1693], ["As", 0.125, 0.125, 0.127], ["As", 0.375, 0.375, 0.127], ["As", 0.125, 0.625, 0.127], ["As", 0.375, 0.875, 0.127], ["As", 0.625, 0.125, 0.127], ["As", 0.875, 0.375, 0.127], ["As", 0.625, 0.625, 0.127], ["As", 0.875, 0.875, 0.127], ["Ga", 0.9974, 0.0066, 0.0853], ["Ga", 0.2569, 0.2437, 0.0826], ["Ga", 0.0022, 0.5023, 0.0876], ["Ga", 0.254, 0.7493, 0.0857], ["Ga", 0.4938, 0.0042, 0.0804], ["Ga", 0.7506, 0.2444, 0.085], ["Ga", 0.494, 0.498, 0.0802], ["Ga", 0.7442, 0.7544, 0.0867], ["As", 0.1278, 0.3892, 0.0432], ["As", 0.3803, 0.1368, 0.0335], ["As", 0.1195, 0.871, 0.0475], ["As", 0.375, 0.6418, 0.0359], ["As", 0.6094, 0.3393, 0.0413], ["As", 0.8812, 0.1342, 0.0393], ["As", 0.6273, 0.869, 0.0402], ["As", 0.8814, 0.6368, 0.0499], ["Ga", 0.9786, 0.3003, 0.0018], ["Ga", 0.2249, 0.0105, 0.0074], ["Ga", 0.9886, 0.763, 0.0023], ["Ga", 0.1921, 0.5671, 0.0076], ["Ga", 0.614, 0.2285, 0.9731], ["Ga", 0.7742, 0.9802, 0.0013], ["Ga", 0.4955, 0.7718, 0.988], ["Ga", 0.7512, 0.49, 0.0259], ["Si", 0.2993, 0.107, 0.6386], ["O", 0.5727, 0.5184, 0.8573], ["O", 0.8956, 0.7077, 0.5669], ["Si", 0.5565, 0.5172, 0.7077], ["Si", 0.3946, 0.4828, 0.7537], ["Si", 0.0556, 0.3492, 0.8308], ["O", 0.8213, 0.145, 0.6785], ["Si", 0.1438, 0.5596, 0.8717], ["O", 0.8472, 0.8641, 0.4336], ["O", 0.6181, 0.5982, 0.5524], ["O", 0.2254, 0.3951, 0.6611], ["Si", 0.7605, 0.6551, 0.6695], ["O", 0.0402, 0.6477, 0.8843], ["Si", 0.7413, 0.0319, 0.5751], ["O", 0.5565, 0.997, 0.4757], ["O", 0.0292, 0.0071, 0.7076], ["O", 0.6773, 0.727, 0.8652], ["O", 0.6733, 0.0818, 0.5366], ["Si", 0.0961, 0.3864, 0.6838], ["O", 0.8032, 0.1384, 0.5992], ["O", 0.3449, 0.7968, 0.5341], ["N", 0.1355, 0.6674, 0.5477], ["O", 0.0523, 0.247, 0.6769], ["Si", 0.5732, 0.9817, 0.9372], ["Si", 0.0195, 0.6654, 0.6703], ["O", 0.5743, 0.9097, 0.6775], ["O", 0.1056, 0.4819, 0.8328], ["Si", 0.0069, 0.988, 0.8575], ["N", 0.9104, 0.9002, 0.976], ["O", 0.3736, 0.835, 0.4528], ["O", 0.7682, 0.7929, 0.7554], ["Si", 0.5708, 0.3611, 0.6317], ["O", 0.8961, 0.9884, 0.8252], ["Si", 0.6141, 0.3145, 0.7632], ["O", 0.5307, 0.7723, 0.7392], ["O", 0.7072, 0.281, 0.7276], ["N", 0.4416, 0.9723, 0.7496], ["O", 0.7807, 0.1745, 0.8351], ["Si", 0.6251, 0.1127, 0.4917], ["N", 0.6719, 0.6174, 0.7099], ["O", 0.3033, 0.8028, 0.7981], ["O", 0.3524, 0.5731, 0.788], ["Si", 0.2207, 0.7954, 0.5587], ["Si", 0.5628, 0.058, 0.7639], ["N", 0.8404, 0.4033, 0.4494], ["O", 0.6314, 0.6544, 0.4214], ["O", 0.9447, 0.8296, 0.5057], ["O", 0.1324, 0.0116, 0.961], ["O", 0.2607, 0.2137, 0.6077], ["Si", 0.65, 0.6789, 0.5139], ["Si", 0.1543, 0.6392, 0.4959], ["O", 0.144, 0.9035, 0.5387], ["O", 0.7427, 0.6025, 0.4869], ["O", 0.6756, 0.8966, 0.9192], ["Si", 0.05, 0.3651, 0.9164], ["Si", 0.4757, 0.8743, 0.7105], ["O", 0.1438, 0.2764, 0.8012], ["O", 0.3629, 0.8404, 0.6809], ["Si", 0.4592, 0.1965, 0.9021], ["O", 0.0613, 0.2821, 0.9549], ["O", 0.047, 0.6953, 0.6238], ["O", 0.3168, 0.3634, 0.7562], ["O", 0.3678, 0.2007, 0.6687], ["O", 0.1866, 0.0574, 0.6619], ["O", 0.923, 0.3478, 0.8134], ["Si", 0.8889, 0.7766, 0.7801], ["Si", 0.3144, 0.9307, 0.7761], ["O", 0.4695, 0.2363, 0.949], ["Si", 0.7363, 0.4603, 0.4788], ["O", 0.5352, 0.3028, 0.8797], ["O", 0.0955, 0.6595, 0.9801], ["O", 0.8377, 0.1105, 0.7602], ["O", 0.432, 0.3703, 0.6207], ["O", 0.0606, 0.9954, 0.4671], ["O", 0.3728, 0.359, 0.4585], ["O", 0.6359, 0.6397, 0.7927], ["Si", 0.6119, 0.456, 0.55], ["O", 0.5172, 0.6681, 0.9456], ["O", 0.0602, 0.8571, 0.8543], ["Si", 0.8515, 0.8196, 0.5411], ["Si", 0.7415, 0.7792, 0.9043], ["Si", 0.7829, 0.2169, 0.6382], ["O", 0.8643, 0.3338, 0.633], ["Si", 0.9085, 0.4683, 0.6311], ["O", 0.537, 0.1965, 0.7752], ["O", 0.256, 0.6364, 0.8564], ["N", 0.9055, 0.696, 0.8183], ["O", 0.5258, 0.2176, 0.4943], ["Si", 0.0711, 0.8864, 0.4965], ["O", 0.6377, 0.4058, 0.593], ["O", 0.6479, 0.0599, 0.9716], ["O", 0.4684, 0.91, 0.9593], ["O", 0.9694, 0.0205, 0.9037], ["O", 0.2982, 0.6302, 0.4852], ["O", 0.8487, 0.9429, 0.5648], ["O", 0.6596, 0.0081, 0.7978], ["O", 0.853, 0.4123, 0.9883], ["Si", 0.3404, 0.6807, 0.8202], ["Si", 0.2539, 0.1034, 0.8479], ["O", 0.071, 0.5449, 0.4754], ["O", 0.9725, 0.5035, 0.5885], ["O", 0.9928, 0.8421, 0.7582], ["O", 0.1082, 0.3954, 0.7321], ["O", 0.6461, 0.588, 0.0014], ["O", 0.7546, 0.3754, 0.8703], ["O", 0.8746, 0.8057, 0.8908], ["O", 0.5251, 0.7088, 0.4932], ["Si", 0.6527, 0.7071, 0.7509], ["O", 0.0552, 0.29, 0.8746], ["Si", 0.5914, 0.6481, 0.839], ["O", 0.6406, 0.2411, 0.6428], ["O", 0.7546, 0.2531, 0.9453], ["O", 0.7934, 0.5488, 0.6393], ["Si", 0.7572, 0.1481, 0.7214], ["O", 0.5319, 0.0693, 0.9018], ["O", 0.2553, 0.8074, 0.6057], ["O", 0.6433, 0.0631, 0.7237], ["O", 0.6956, 0.3599, 0.7988], ["O", 0.1839, 0.174, 0.7335], ["N", 0.0121, 0.5041, 0.6685], ["N", 0.3282, 0.1749, 0.8797], ["O", 0.4861, 0.4173, 0.5297], ["O", 0.4151, 0.5587, 0.7113], ["O", 0.7486, 0.6838, 0.9398], ["O", 0.9189, 0.4241, 0.9177], ["Si", 0.3656, 0.8572, 0.6318], ["Si", 0.1896, 0.3009, 0.7561], ["Si", 0.6228, 0.4136, 0.8852], ["Si", 0.3186, 0.3088, 0.6396], ["O", 0.3053, 0.0345, 0.8096], ["Si", 0.7913, 0.0668, 0.8044], ["O", 0.4658, 0.7128, 0.8392], ["O", 0.7197, 0.4031, 0.5231], ["O", 0.1388, 0.7721, 0.4727], ["Si", 0.1073, 0.1236, 0.6956], ["Si", 0.6094, 0.858, 0.6339], ["O", 0.7172, 0.7976, 0.5264], ["O", 0.0994, 0.7619, 0.6957], ["Si", 0.0152, 0.6396, 0.5799], ["Si", 0.7994, 0.3882, 0.942], ["O", 0.7061, 0.7566, 0.641], ["O", 0.5872, 0.4499, 0.6678], ["Si", 0.9675, 0.7453, 0.8598], ["O", 0.2087, 0.9209, 0.7436], ["O", 0.6532, 0.9617, 0.6051], ["O", 0.8879, 0.7014, 0.686], ["Si", 0.4889, 0.3515, 0.4862], ["N", 0.6672, 0.4642, 0.9317], ["O", 0.5935, 0.4326, 0.4623], ["O", 0.1525, 0.4679, 0.9096], ["O", 0.1147, 0.0761, 0.8472], ["Si", 0.3892, 0.7434, 0.4919], ["Si", 0.793, 0.3147, 0.8294], ["O", 0.7273, 0.1604, 0.463], ["Si", 0.6388, 0.5986, 0.9538], ["O", 0.4882, 0.8004, 0.616], ["Si", 0.0026, 0.9772, 0.9478], ["Si", 0.0847, 0.8814, 0.724], ["N", 0.536, 0.4322, 0.7494], ["O", 0.3729, 0.9984, 0.6217]]}, "definitions": "The barrier for holes is the channel's valence edge less the insulator's, and that for electrons is the insulator's conduction edge less the channel's. By our own rule, the glass's valence edge passes over one filled level for every 20 anions, which in oxides usually puts it 0.2 to 0.7 eV under the highest, and with nitrogen can put it further. Its conduction edge passes over up to as many empty levels that are spread over fewer than ten atoms.", "run_times": ["r²SCAN and HSE06 on the channel's crystal in our DFT code (8 atoms): 46 s on 16 vCPUs (Intel Xeon).", "melt, quench and vibrations of the glass with PET-MAD, 6 runs (119 atoms): 1,652 to 2,579 s each on 4 vCPUs (AMD EPYC).", "r²SCAN relaxation of the glass in our DFT code, 6 runs (119 atoms): 101 to 241 s each on 16 vCPUs (AMD EPYC, Intel Xeon).", "levels of the glass in our DFT code, once with HSE06 and twice with dielectric-dependent PBE0, 6 runs (119 atoms): 208 to 285 s each on 16 vCPUs (AMD EPYC).", "melt and quench of the insulator on the channel with PET-MAD, 10 runs (248 atoms): 570 to 1,931 s each on 16 vCPUs (AMD EPYC, Intel Xeon).", "r²SCAN relaxation of the stack in our DFT code, 10 runs (248 atoms): 221 to 701 s each on 16 vCPUs (AMD EPYC, Intel Xeon)."]}